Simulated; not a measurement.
{"formula": "Pd5CdP", "space_group": "P4/mmm", "property": "electric field gradients and quadrupole couplings", "method": {"name": "r²SCAN", "program": "dft", "known_error": "In our tests on 74 crystals, 83 quadrupole couplings of various elements lay typically 10% from the measured ones, and within 25% four times in five, though small ones can be far off."}, "notes": ["The gradients are for atoms at rest. Vzz is the tensor's principal value of largest size. A site's number counts its element's sites in the structure's order."], "caution": "Some of these results are doubtful; see the notes after them.", "structure": {"cell": {"a": 3.936, "c": 6.996}, "sites": [["Pd", "1a", 0, 0, 0], ["Pd", "4i", 0, 0.5, 0.3006], ["Cd", "1c", 0.5, 0.5, 0], ["P", "1b", 0, 0, 0.5]], "relaxed_in": "r²SCAN", "starting_structure": "a calculated one from the Materials Project"}, "values": {"sites": {"Pd1": {"Vzz_1e21_V_per_m2": null}, "Pd2": {"Vzz_1e21_V_per_m2": null}, "Cd": {"Vzz_1e21_V_per_m2": -0.05, "asymmetry": 0.0, "Vzz_axis": "along c"}, "P": {"Vzz_1e21_V_per_m2": 0.22, "asymmetry": 0.0}}}, "ground_state": {"method": "r²SCAN", "program": "dft", "energy_above_hull_meV_per_atom": 0, "magnetic_order": "none"}, "notes_on_the_results": {"notes": ["In 10²¹ V/m², Vzz comes out as −3.72 (asymmetry 0.00) at Pd1 and −1.04 (asymmetry 0.67) at Pd2. That isn't given as a value, since it's what is left of large parts that cancel, on which our codes have disagreed.", "At Cd, a coarser mesh of k-points changes the gradient by 64%.", "At P, a coarser mesh of k-points may change the gradient by up to a quarter, or by 0.04 × 10²¹ V/m² where it is small."]}, "run_times": {"this_property": ["r²SCAN single point with electric field gradients (7 atoms, 3,600 k-points): 10 s on 16 vCPUs (AMD EPYC).", "r²SCAN single point with electric field gradients (7 atoms, 1,728 k-points): 17 s on 4 vCPUs (AMD EPYC).", "Together these used 3.8 vCPU-minutes."]}}